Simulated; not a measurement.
{"material": "amorphous TiO₂ on GaP", "family": "amorphous insulators on silicon, germanium and other cubic channels", "design": {"channel": "GaP", "host": "Ti", "guest": null, "share": 0.3, "nitrogen": 0}, "what": "band alignment of amorphous TiO₂ and GaP(001), as the mean of 10 stacks", "method": "A stack is periodic, with two abrupt interfaces on GaP(001), and has no native oxide, interlayer or hydrogen. No fixed charge is added. Both of the channel's faces end in Ga. The insulator has just enough extra anions to take the electrons of the faces' cut bonds. The insulator was melted and quenched between the faces by the learned potential PET-MAD, with every mass set to 25 u, under restraints that keep the channel whole, its back bonds free of anions, the anions apart and the film unpolarised. Then r²SCAN relaxed it for up to about eight steps at one k-point, with the channel's inner planes held, and lined up the two sides by the potentials at their atoms. The insulator's edges are medians over 6 cells of the glass alone, which PET-MAD quenched and r²SCAN relaxed. They are from PBE0 with 1/ε∞ of exact exchange, in one snapshot of PET-MAD's zero-point and 300 K vibrations. The channel's edges are HSE06's at r²SCAN's lattice, with the valence edge raised as spin–orbit coupling raises r²SCAN's. The code is our DFT code, but for the channel's lattice and spin–orbit shift and the glass's ε∞, which are VASP's. VASP is version 6.6.1, in our patched build r9 for the channel, and our patched build r10 for the permittivity. Stacks and cells of the glass are tested by their structures, with limits of our own, and those that fail are left out of the means. A stack fails if no chain of bonds leads through its insulator, if it holds a molecule of N₂, or if it partly crystallised. A cell of the glass fails for either of the last two reasons, and also counts as partly crystallised if neighbouring cations' bond-order vectors q₆ overlap by over 0.5 on average. One with a bond between two anions is also run in r²SCAN on 2×2×2 k-points, and fails unless it has a gap of at least 0.5 eV there. Any that fail several tests are counted under only one. The method's own check against measurements was made without these tests. In 4 of the 6 cells of the glass that count, the conduction edge passes over a different number of empty levels in the snapshot than at rest, so its shift with the vibrations is partly a change of level. PET-MAD gives forces in two ways, as the gradient of its energy and by a quicker direct prediction, which needn't agree with it. The glass alone was quenched with the gradient. The stacks, and the glasses in the method's own check against measurements, were quenched with the direct forces. On average, the middles of the stacks' films are 94% as dense as the glass. The optical permittivity is from r²SCAN in VASP.", "check_against_measurements": {"summary": "This method failed its check, against internal photoemission from one group on 12 channels and photoemission from seven groups on silicon. Between channels, a change in the insulator's conduction edge over the channel's valence edge was 0.68 eV off (root mean square), where 0.5 was allowed and predicting no change gives 0.70. A change of insulator was 0.69 eV off for electrons, against 0.64, and 0.87 for holes, against 0.92. Without silica, both were about twice as far off as predicting no change. Against internal photoemission, the conduction edges of insulators other than silica lay 0.5 eV too low on silicon, on average, and 0.5 eV too high on germanium. Barriers for holes were 0.7 eV too high on average, and Al₂O₃'s and HfO₂'s on silicon 0.9 to 2.3 eV too high. Nine of the alloy channels weren't compared, SiGe among them. The channel's gap, which the barrier for electrons subtracts, is unchecked, as are the density, the permittivity and the bonds.", "properties": {}}, "caveats": ["The potential feels no long-range field, and it sets where the ions near the interface end up, and so the interface's dipole. Melting eight pairs again in r²SCAN moved their mean barriers by up to 0.7 eV, and the standard errors leave that out.", "A stack has a gap if r²SCAN gives it over 0.3 eV at its one k-point. The others are averaged in, and the mean is unsound if they are the majority.", "By our own rule, a cell is partly crystallised if its cations' strongest Bragg peak is over half a perfect crystal's. Glassy ones have 0.15 to 0.4 of it, and some lie between.", "The hybrid's gaps of these glasses can miss those of real films by about 2 eV either way. Silica's is 9.9 eV against a measured 8.9 (Afanas'ev and Stesmans, 2000)."], "percent_of_stacks_with_a_gap": 100.0, "channel_gap_ev": 2.237, "values": {"electron_barrier_ev": 0.041, "hole_barrier_ev": 2.537, "insulator_gap_ev": 4.816, "density_g_cm3": 3.211, "optical_permittivity": 4.547}, "standard_errors_of_sampling": {"electron_barrier_ev": 0.114, "hole_barrier_ev": 0.123, "insulator_gap_ev": 0.05, "density_g_cm3": 0.07, "optical_permittivity": 0.113}, "standard_deviation_between_stacks_ev": 0.349, "with_the_glass_edges_from": {"r2scan": {"electron_barrier_ev": -0.703, "hole_barrier_ev": 1.785}, "hse06": {"electron_barrier_ev": -0.16, "hole_barrier_ev": 2.423}, "dielectric_dependent_pbe0_at_rest": {"electron_barrier_ev": 0.093, "hole_barrier_ev": 2.658}}, "tests_of_the_structures": {"stacks": {"calculated": 10, "passed": 10}, "cells_of_the_glass": {"calculated": 6, "passed": 6}}, "definitions": "The barrier for holes is the channel's valence edge less the insulator's, and that for electrons is the insulator's conduction edge less the channel's. By our own rule, the glass's valence edge passes over one filled level for every 20 anions, which in oxides usually puts it 0.2 to 0.7 eV under the highest, and with nitrogen can put it further. Its conduction edge passes over up to as many empty levels that are spread over fewer than ten atoms.", "run_times": ["r²SCAN and HSE06 on the channel's crystal in our DFT code (8 atoms): 15 s on 16 vCPUs (AMD EPYC).", "melt and quench of the insulator on the channel with PET-MAD, 10 runs (220 atoms): 542 to 1,362 s each on 16 vCPUs (Intel Xeon).", "r²SCAN relaxation of the stack in our DFT code, 10 runs (220 atoms): 165 to 493 s each on 16 vCPUs (AMD EPYC, Intel Xeon).", "melt, quench and vibrations of the glass with PET-MAD, on its energy's gradient, 6 runs (105 atoms): 2,261 to 3,244 s each on 4 vCPUs (Intel Xeon).", "r²SCAN relaxation of the glass in our DFT code, 6 runs (105 atoms): 160 to 539 s each on 16 vCPUs (AMD EPYC).", "levels of the glass in our DFT code, once with HSE06 and twice with dielectric-dependent PBE0, 6 runs (105 atoms): 272 to 1,364 s each on 16 vCPUs (AMD EPYC, Intel Xeon)."]}